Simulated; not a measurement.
{"formula": "Cu2NbSe4", "space_group": "P-42m", "property": "one free layer's structure and bands, and the energy to peel it off the crystal", "method": {"name": "r²SCAN+rVV10", "program": "dft", "known_error": "Layers with moments or a Hubbard U are all but untested against measurement, and in our tests of r²SCAN+rVV10 on others its exfoliation energies lay within the wide scatter of measurements for three crystals and 35% under the one measurement for a fourth, and of gapless layers only graphene has been compared, whose work function it put 0.3 eV too low."}, "notes": ["The layer's values leave out spin–orbit coupling.", "The free layer keeps the order of spins that it has within the crystal, and no other was tried.", "r²SCAN can give a metal moments that the real one lacks, so the layer's may be false, and so may the bands that it has with them.", "The shortest contact between the crystal's layers is Se–Se.", "The layer was relaxed with about 14 Å of vacuum between its images, keeping its symmetry, and wasn't tested for distortions or unstable vibrations. Its cell is converged to about 0.3% by its stress, with any steps made between relaxations in fixed cells.", "The space group and the ground state are the bulk crystal's, as are the sizes of the errors in the later notes, though their warnings about the method hold for the layer too."], "caution": "The crystal's structure or ground state is in some doubt; see the notes after the results.", "values": {"exfoliation_energy_meV_per_Å2": 19.4, "exfoliation_energy_meV_per_atom": 90, "layer_band_gap_eV": 0.0, "layer_states_at_fermi_level_per_eV_per_atom": 0.43, "layer_gap_of_one_spin_eV": 2.15, "layer_work_function_eV": 5.76, "layer_magnetic_order": "ferromagnetic", "layer_net_moment_μB_per_formula_unit": 1.0, "layer_thickness_between_outermost_nuclei_Å": 2.66, "layer_strain_when_freed_percent": -0.3, "layer_spacing_in_the_crystal_Å": 5.14, "shortest_contact_between_layers_Å": 3.77}, "structure": {"free_layer": {"layer_group_in_its_standard_setting": "p-42m", "cell": {"a": 5.688, "b": 5.688, "gamma": 90.0}, "columns": ["element", "x", "y", "height_Å", "moment_within_its_sphere_μB"], "atoms": [["Cu", 0.0, 0.5, 0.0, 0.16], ["Cu", 0.5, 0.0, 0.0, 0.16], ["Nb", 0.0, 0.0, 0.0, -0.06], ["Se", 0.252, 0.748, -1.328, 0.11], ["Se", 0.748, 0.252, -1.328, 0.11], ["Se", 0.252, 0.252, 1.328, 0.11], ["Se", 0.748, 0.748, 1.328, 0.11]], "relaxed_in": "r²SCAN+rVV10"}, "bulk_crystal": {"cell": {"a": 5.704, "c": 5.141}, "sites": [["Cu", "2e", 0.5, 0, 0], ["Nb", "1a", 0, 0, 0], ["Se", "4n", 0.253, 0.253, 0.2557]], "relaxed_in": "r²SCAN+rVV10", "starting_structure": "a calculated one from the Alexandria database"}}, "ground_state": {"method": "r²SCAN+rVV10", "program": "dft", "energy_above_hull_meV_per_atom": 99, "magnetic_order": "ferromagnetic", "kind_of_order_is_decided_in_this_method": false}, "notes_on_the_results": {"notes": ["The layer is a half-metal, whose Fermi level lies in the gap of one spin.", "The remaining notes are on the crystal's structure and ground state.", "The magnetic order is undecided, since a rougher run with opposed spins, which are slight within the atomic spheres, ended near or below parallel spins and wasn't followed up. DFT often gives a metal weak moments that the real one lacks, so this one's may not be real."]}, "run_times": {"this_property": ["r²SCAN+rVV10 single point, 4 runs (7 atoms, 1,300 k-points, spin-polarised): 23 to 58 s each on 16 vCPUs (AMD EPYC), summing to 2.4 min.", "r²SCAN+rVV10 single point, 2 runs (7 atoms, 100 k-points, spin-polarised, cell with vacuum): 36 to 41 s each on 4 vCPUs.", "r²SCAN+rVV10 relaxation in a fixed cell, 3 runs (7 atoms, 100 k-points, spin-polarised, cell with vacuum, 4 steps): 16 to 17 s each on 16 vCPUs (AMD EPYC), summing to 50 s.", "r²SCAN+rVV10 single point with band energies, 2 runs (7 atoms, 100 k-points, spin-polarised, cell with vacuum): 19 s (bands at 18 k-points) and 31 s (bands at 63 k-points) on 16 vCPUs (AMD EPYC).", "Together these used 70 vCPU-minutes."]}}